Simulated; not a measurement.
{"formula": "MnOCl", "space_group": "P2_1/m", "property": "Bader charges", "method": {"name": "r²SCAN+U+rVV10 (U = 1.7 eV on Mn), with Bader's analysis of the density", "program": "our DFT code", "known_error": "In our tests on over 100 crystals, our DFT code's and VASP's mean charges of an element differed by 0.01 e in the median, and by about 0.3 e at most, in perchlorates, where our DFT code's match a calculation with all the electrons."}, "notes": ["A Bader charge is not an oxidation state: in a salt it's usually smaller, and in an alloy it also counts how the atoms share the space.", "Our own script averages the atoms' charges, and gives any maximum of the density on a bond between two like atoms of a non-metal or metalloid to those atoms.", "The remaining notes are on the crystal's structure and ground state.", "In our tests on oxides, the gap in r²SCAN with a U missed measured ones by 0.5 eV on average, and was about as often too wide as too narrow.", "r²SCAN+U+rVV10 can choose the wrong magnetic order, or give one to a crystal that really has none."], "structure": {"cell": {"a": 3.431, "b": 3.731, "c": 7.842, "beta": 97.02}, "sites": [["Mn", "2e", 0.2121, 0.25, 0.1187], ["O", "2e", 0.7736, 0.25, 0.9399], ["Cl", "2e", 0.7211, 0.25, 0.3317]], "relaxed_in": "r²SCAN+U+rVV10 (U = 1.7 eV on Mn)", "starting_structure": "a calculated one from the Alexandria database"}, "values": {"mean_charges_e": {"Mn": 1.76, "O": -1.18, "Cl": -0.58}, "mean_basin_volumes_Å3": {"Mn": 8.8, "O": 12.5, "Cl": 28.5}}, "ground_state": {"method": "r²SCAN+U+rVV10", "program": "our DFT code", "energy_above_hull_meV_per_atom": 61, "magnetic_order": "antiferromagnetic"}, "notes_on_the_results": {"notes": ["The remaining notes are on the crystal's structure and ground state.", "An estimate puts this formula's other structure higher. It rests on a stored DFT result in our DFT code's r²SCAN+U, shifted by a fit to the scale of our DFT code's r²SCAN+U+rVV10. Only the shift depends on a structure that a learned potential relaxed."]}, "run_times": {"this_property": ["Our DFT code, r²SCAN+U+rVV10 single point with Bader charges (12 atoms, 200 k-points, spin-polarised): 21 s on 16 vCPUs (Intel Xeon)."]}}